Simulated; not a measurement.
{"step": "RuO(C6H6)* → RuO* + C6H6*", "abbreviations": {"C6H6": "benzene, C6H6"}, "face": "Ru(10-11)", "about": "Part of a network of reactions for the thermal atomic layer deposition of Ru on itself. The slab was cut from the crystal at rev-vdW-DF2's lattice (a = 2.711, c = 4.276 Å), and is 6.5 Å thick, with its lowest 50% of atoms held. In rev-vdW-DF2 its surface energy is 10% above that of the lowest face that was tried, (0001). In rev-vdW-DF2's tests of this slab with Cl, CO and an adatom, a finer k-mesh than the energies' moved an energy of adsorption by up to 0.02 eV (1.0%), a wider cell (where the site was the same) by 0.008 eV (0.4%), and more held layers by 0.09 eV (4.8%), where the percentages are of those energies' mean size.", "method": "Plane-wave PAW DFT in our DFT code. rev-vdW-DF2 made the structures and vibrations, from starts that learned potentials proposed, and r²SCAN+rVV10, optB88-vdW and RPBE are single points on those structures. optB88-vdW is close kin to rev-vdW-DF2, so their agreement shows little, and RPBE has no dispersion, so it binds large fragments too weakly. A star marks what is adsorbed. Each fragment is alone in its cell on a clean face, where a film that grows is crowded and rough. Energies are electronic, with no zero-point energy unless they say so. The slab is Ru56, with its lowest 28 atoms held, in a cell of 0.93 nm² by 22.5 Å, with a dipole correction. Its k-mesh is 2×2 shifted for structures and 3×3 for energies, which are extrapolated from a Gaussian smearing of 0.2 eV. Each energy had a search for lower electronic states. rev-vdW-DF2's also tested for a magnet, and the other methods have spin only where it found one. Wavenumbers are with the slab held still, so by the reduced mass the stretch of a bond to one of its atoms is too low, by up to about half where that atom is much the lighter. Reactants and products are each at their lowest found, and apart, from runs that aren't among those timed here. Atoms count as bonded within 1.22 times the sum of their covalent radii plus 0.1 Å, and hollows of different stacking aren't told apart.", "search": "The learned potential PET-MAD began 32 scans, and refined the lowest, which it also tried at 24 other places. Another learned potential climbed from 32 copies of the lowest tops. DFT tried 4 of the lowest paths, and a lower one may exist. Moves between sites and conformers are taken to be faster than the step. One calculator jumped between all these structures, which is the likely cause of any warning on its trajectory's energy.", "known_errors": ["Against 15 barriers of small molecules on Ru, Rh, Ir and NiAl, derived from measurements (three are those of functionals that match molecular beams, one of them RPBE), the mean absolute error was 0.41 eV (46% of the mean size) in rev-vdW-DF2, 0.50 (55%) in r²SCAN+rVV10, 0.35 (39%) in optB88-vdW and 0.16 (18%) in RPBE. On average rev-vdW-DF2 put the 7 from the gas 0.56 eV (77%) too low, the 5 splittings on the surface 0.29 eV (31%) too low and the 3 recombinations 0.28 eV (22%) too high. In rev-vdW-DF2, 29 differences between them of over 0.2 eV (0.87 on average) were 58% off, and 86% had the right sign. So rev-vdW-DF2 missed our pass mark (0.2 eV and 25%, with differences under 50% off and 85% right in sign). RPBE met it. Trends between faces are barely tested. No measured case had a halogen, a precursor or a large ligand, or was on Mo or a silicide.", "In all 26 whole reactions that were checked against tabulated enthalpies (of metal halides, carbonyls and RuO₄), all four methods put the way from the gaseous precursor to the film too far uphill, by a mean 1.6 to 1.9 eV a molecule (47% to 57% of the mean size). Their spread doesn't show this error, and how it's shared among the steps is unknown.", "A random 162 steps were searched again on PET-MAD alone, about three times as hard and from another seed. In rev-vdW-DF2 its top was over 0.1 eV lower (about 14% of a typical barrier) in 24, and that much higher in 11. Only 10 of the lower ones were converged saddles that lead to the products, and those were at most 0.5 eV lower.", "As a test of the program alone, VASP made r²SCAN+rVV10 single points on the same structures for 1099 steps of smaller fragments without spin. Its barriers differed from our DFT code's by a mean 0.004 eV (0.6% of their mean size), and by at most 0.03."], "outcome": "The top is a saddle that was converged on DFT's forces, with a negative curvature along its mode. DFT relaxations from its two sides gave the structures before and after it. Those could stop at 0.05 eV/Å, so either may be a shelf and no true minimum.", "top_above_the_reactants_eV": {"rev-vdW-DF2": 0.1, "r²SCAN+rVV10": 0.12, "optB88-vdW": 0.14, "RPBE": 0.35, "range": "0.25 eV, 141% of their mean size (0.04 eV without RPBE)"}, "reaction_energy_eV": {"rev-vdW-DF2": -0.39, "r²SCAN+rVV10": -0.44, "optB88-vdW": -0.26, "RPBE": -0.24, "range": "0.20 eV, 60% of their mean size (0.18 eV without RPBE)", "signs": "agree"}, "rates": {"about": "By transition-state theory, at kT/h over the highest in free energy of the top and the two sides, with no tunnelling, diffusion or count of equivalent paths. Where two fragments meet, a constant is per site, and is to be multiplied by both coverages. The adsorbate's atoms vibrate harmonically on a rigid slab, with imaginary modes and those under 50 cm⁻¹ raised to that, which understates the entropy of what is loosely bound.", "°C": [200, 300, 400], "forward": {"rev-vdW-DF2_zero_point_change_to_the_top_eV": -0.02, "rev-vdW-DF2_prefactor_over_the_top_at_300_°C_per_s": "1.8e+12", "log10_rate_constant_per_s": {"rev-vdW-DF2": [11.3, 11.5, 11.6], "r²SCAN+rVV10": [11.2, 11.4, 11.5], "optB88-vdW": [10.9, 11.1, 11.3], "RPBE": [8.7, 9.3, 9.8], "range": [2.6, 2.2, 1.8], "range_without_RPBE": [0.4, 0.4, 0.3]}}, "backward": {"rev-vdW-DF2_zero_point_change_to_the_top_eV": -0.01, "rev-vdW-DF2_prefactor_over_the_top_at_300_°C_per_s": "5.1e+12", "log10_rate_constant_per_s": {"rev-vdW-DF2": [7.5, 8.4, 9.1], "r²SCAN+rVV10": [6.8, 7.8, 8.6], "optB88-vdW": [8.4, 9.2, 9.7], "RPBE": [6.5, 7.6, 8.4], "range": [1.9, 1.6, 1.3], "range_without_RPBE": [1.6, 1.4, 1.1]}}}, "in_rev-vdW-DF2": {"apart": {"RuO(C6H6)*": "Ru to 4 Ru; C to 1 Ru (×4); O to 2 Ru", "RuO*": "Ru to 4 Ru; O to 2 Ru", "C6H6*": "C to 1 Ru (×4); C to 2 Ru (×2)"}, "along_the_path": {"before": {"eV_against_the_top_on_the_structures_mesh": -0.11, "parting_Ru1–C4_Å": 2.41, "bonded": "Ru to 3 Ru; C to 1 Ru (×5); C to 2 Ru; O to 2 Ru"}, "top": {"eV_against_the_top_on_the_structures_mesh": 0.0, "parting_Ru1–C4_Å": 2.58, "bonded": "Ru to 5 Ru; C to 1 Ru (×6); O to 2 Ru"}, "after": {"eV_against_the_top_on_the_structures_mesh": -0.15, "parting_Ru1–C4_Å": 2.9, "bonded": "Ru to 5 Ru; C to 1 Ru (×6); O to 2 Ru"}}, "at_the_top": {"bonds_to_the_slab_Å": {"Ru1–Ru(s)": [2.37, 2.41, 2.93, 2.95, 3.09], "C2–Ru(s)": [2.23], "C4–Ru(s)": [2.2], "C6–Ru(s)": [2.17], "C8–Ru(s)": [2.36], "C10–Ru(s)": [2.26], "C12–Ru(s)": [2.21], "O14–Ru(s)": [2.04, 2.06]}, "own_bonds_Å": {"C2–C4": 1.45, "C4–C6": 1.47, "C6–C8": 1.45, "C8–C10": 1.45, "C2–C12": 1.45, "C10–C12": 1.47, "Ru1–O14": 1.95}, "bader_charge_e": -1.04, "bader_charges_e": {"Ru1": 0.36, "C2": -0.1, "C4": -0.17, "C6": -0.1, "C8": -0.12, "C10": -0.12, "C12": -0.11, "O14": -0.91}, "work_function_eV": {"clean": 5.2, "with_it": 4.22}, "d_band_centre_of_the_bonded_atoms_when_clean_eV": -1.38, "largest_move_of_a_slab_atom_Å": 0.15, "wavenumbers_cm-1": "77i 101 117 122 166 173 283 293 326 344 366 416 463 495 533 545 585 760 770 790 827 845 851 884 903 922 995 1033 1102 1118 1253 1290 1323 1351 1361 1384 2604 3019 3038 3049 3055 3080", "structure_Å": "Ru1 0.00 0.00 1.55; C2 3.60 0.22 2.04; H3 3.54 1.24 2.42; C4 2.43 -0.63 2.15; H5 1.64 -0.24 2.86; C6 2.60 -2.09 2.13; H7 1.85 -2.70 2.65; C8 3.93 -2.64 2.00; H9 4.09 -3.67 2.34; C10 5.10 -1.80 1.90; H11 6.01 -2.18 2.38; C12 4.94 -0.34 1.90; H13 5.75 0.23 2.36; O14 -1.94 0.13 1.59; Ru(s) 0.39 1.55 -0.25; Ru(s) 0.39 -1.41 -0.31; Ru(s) -2.28 1.50 0.11; Ru(s) -2.21 -1.30 0.13; Ru(s) 2.56 0.07 0.07; Ru(s) 2.61 -2.68 0.05; Ru(s) 5.27 -2.61 -0.20; Ru(s) 5.19 0.07 -0.25"}}, "run_times": ["a search for a fragment's poses with the learned potential PET-MAD (70 atoms): 596 s on 16 vCPUs (AMD EPYC).", "a search for a step's saddles with the learned potential PET-MAD (70 atoms): 2,022 s on 16 vCPUs (AMD EPYC).", "rev-vdW-DF2 search for a saddle and its ends in our DFT code, with the learned potential PET-MAD choosing the steps, 2 runs (70 atoms): 965 to 2,162 s each on 16 vCPUs (AMD EPYC, Intel Xeon).", "rev-vdW-DF2 relaxation of a slab in our DFT code (56 atoms): 27 s on 16 vCPUs (AMD EPYC).", "rev-vdW-DF2 single point on a slab in our DFT code, with a search for lower electronic states, 3 runs (56 to 70 atoms): 19 to 218 s each on 16 vCPUs (AMD EPYC).", "r²SCAN+rVV10 single point on a slab in our DFT code, with a search for lower electronic states, 2 runs (56 to 70 atoms): 134 to 267 s each on 16 vCPUs (AMD EPYC, Intel Xeon).", "optB88-vdW single point on a slab in our DFT code, with a search for lower electronic states, 2 runs (56 to 70 atoms): 38 to 45 s each on 16 vCPUs (AMD EPYC).", "RPBE single point on a slab in our DFT code, with a search for lower electronic states, 2 runs (56 to 70 atoms): 41 to 65 s each on 16 vCPUs (Intel Xeon).", "searches for saddles and their ends with a learned potential, and not DFT (70 atoms): 23 s on one shared H100.", "rev-vdW-DF2 force constants of an adsorbate by finite differences in our DFT code, 3 runs (70 atoms): 357 to 767 s each on 16 vCPUs (AMD EPYC, Intel Xeon)."]}